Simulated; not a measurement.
{"material": "amorphous SiO₂/largely crystalline HfO₂ with an oxide layer of 50% Ga and 50% Sc", "family": "dipole layers between amorphous silica and largely crystalline hafnia", "design": {"dopant": "Ga", "codopant": "Sc", "share": 50}, "added_cations_1e14_per_cm2": {"Ga": 3.63, "Sc": 3.63}, "method": "Learned potentials made this structure. NEP89 quenched the two films, and PET-MAD relaxed them, and then, with every mass set to 25 u, melted the middle of the stack at 5000 K, held it at 3200 K for 4.5 ps, cooled it to 1400 K in 9 ps and then to 100 K, and relaxed it. r²SCAN at 500 eV (PAW, Γ point, dipole correction) then relaxed it for up to 12 steps, towards 0.12 eV/Å. Atoms tagged 0 stayed where the potentials put them, and those tagged 2 moved as one body. The undoped stacks' and crystalline oxides' values were calculated beforehand in the DFT code, with the same PAW files. A threshold shift is the vacuum step of a blank, which is the same stack with a layer of HfO₂, less this stack's.", "check_against_measurements": "This method missed its check: for six elements, differences between mean shifts were 0.32 V off, where 0.25 was allowed and predicting no change gives 0.44. That supports a large change's direction, and not its size. The other quantities are unchecked. No measured shift was compared for Ga. Measured with Sc alone, in other stacks: −0.05 V for a whole film of its oxide, with fixed charge taken out (Adachi et al., ECS Transactions 11(4), 157, 2007).", "limits": "There is no silicon channel, gate metal or fixed charge, and the layer was put at the interface by hand. The potentials have no explicit long-range electrostatics. PET-MAD's energies favour large dipoles more than r²SCAN's do, so it probably exaggerates differences between layers. The slab's free faces can set its gap. The melt's height is fixed by an assumed volume for each oxide, which the added thickness mostly repeats.", "note": "This is one small glass. Its step scatters from glass to glass by 0.6 to 1.2 V, depending on the layer, so only the mean of many is a prediction. A state's shares are as the DFT code divides it among the atoms, and another division would give other shares.", "zero_of_the_shifts": "The blank only adds HfO₂ to HfO₂, which should shift nothing, yet its vacuum step lies 0.26 ± 0.05 V from that of the stack with no layer, for an unknown cause. So the zero of these shifts is unsure by about that much, and those from the blank were mostly more negative than the measured ones. This layer's mean shift is negative from the blank and positive from the stack with no layer, so the calculation doesn't show which way it moves a threshold.", "threshold_shift_of_all_cells_V": {"mean": -0.052, "standard_error": 0.061, "cells": 126, "mean_from_the_stack_with_no_layer": 0.207}, "r2SCAN": {"vacuum_step_hafnia_less_silica_eV": -0.365, "slab_gap_eV": 3.287, "highest_filled_state_shares": {"O": 0.96, "Si": 0.0, "Hf": 0.04, "Sc": 0.0, "Ga": 0.0}, "lowest_empty_state_shares": {"O": 0.29, "Si": 0.01, "Hf": 0.16, "Sc": 0.49, "Ga": 0.05}, "threshold_shift_V": -0.603, "largest_force_left_eV_per_angstrom": 0.08, "dopants": {"Ga": {"effective_coordination_number": 3.82, "oxygen_bond_angstrom": 1.837, "share_of_its_oxygens_on_Si": 0.38, "share_of_its_oxygens_on_Hf": 0.69}, "Sc": {"effective_coordination_number": 4.87, "oxygen_bond_angstrom": 2.071, "share_of_its_oxygens_on_Si": 0.41, "share_of_its_oxygens_on_Hf": 0.71}}, "Si_O_Si_bridges": 41, "oxygens_on_one_Si": 14, "O_O_bonds": 0}, "structure_from_the_learned_potentials": {"cell_angstrom": [10.5, 10.5, 29.0], "elements": "O O O Si O O Si O O Si Si Si O O Si Si O Si O Si O Si Si Si O O Si O Si O O O Si Si O O Si O O Si O O Si O O O O O O O O O O Si O Si Si O O Si O O O O O O O O Si O O O O Hf Hf O O O O O O O O Hf Hf O O Hf O O O Hf O O O O Hf Hf O O O O Hf O Hf O O O Hf O Hf Hf O O O O O Hf Hf Hf O O O Hf Hf O O Hf O Hf O O O Hf O Hf O O O O Hf O Hf O Sc Ga Sc Ga Ga O O O Sc O O O Sc O O O O Ga O O", "tags": "01101111001111000100001000001101110101111011110100001100111001111000101021211221222121121211111111222211122221221211122112212211122222112112221111111111111111111111", "positions_angstrom": [[9.99, 1.163, 5.507], [7.257, 0.974, 11.104], [2.043, 6.961, 15.109], [6.334, 0.602, 7.297], [10.206, 8.474, 9.516], [8.828, 7.062, 11.982], [1.058, 7.746, 14.063], [1.231, 9.844, 11.175], [8.33, 4.993, 8.0], [7.31, 4.896, 9.264], [0.228, 1.776, 9.378], [4.354, 8.772, 9.93], [7.649, 8.823, 10.348], [10.406, 2.989, 10.412], [10.016, 8.405, 7.888], [2.273, 7.023, 7.117], [2.165, 5.665, 6.219], [7.57, 7.406, 11.083], [5.89, 4.426, 8.583], [10.462, 2.546, 6.296], [2.137, 4.033, 8.288], [7.879, 7.685, 6.074], [3.589, 4.489, 12.074], [8.198, 4.75, 6.383], [9.816, 9.944, 7.387], [5.176, 10.099, 6.745], [4.969, 8.501, 6.967], [7.59, 0.715, 6.278], [9.27, 3.575, 11.38], [7.046, 6.315, 10.009], [8.616, 7.689, 7.511], [4.048, 3.245, 12.995], [0.873, 5.626, 11.957], [10.212, 9.67, 10.66], [2.608, 6.528, 8.642], [8.0, 4.005, 10.467], [9.007, 10.452, 6.062], [2.124, 4.847, 12.647], [0.964, 7.104, 12.582], [6.834, 10.226, 10.224], [3.305, 0.882, 11.545], [3.49, 7.952, 6.522], [4.847, 7.245, 12.494], [9.406, 9.755, 12.051], [9.801, 0.546, 9.852], [6.307, 2.99, 14.839], [8.546, 9.016, 5.31], [10.144, 7.367, 14.851], [6.987, 0.029, 8.662], [0.841, 7.789, 7.166], [8.214, 6.169, 5.54], [1.482, 3.083, 5.936], [3.48, 4.566, 10.46], [5.441, 1.733, 15.283], [6.249, 7.796, 6.229], [5.566, 3.624, 7.184], [2.335, 5.151, 9.444], [4.778, 5.569, 12.5], [1.777, 1.372, 9.511], [2.477, 4.132, 6.704], [10.492, 2.224, 7.879], [10.034, 4.741, 12.331], [4.073, 7.674, 11.132], [3.077, 9.622, 9.48], [5.336, 9.822, 10.641], [5.664, 2.043, 7.497], [4.088, 3.887, 6.556], [4.992, 8.235, 8.556], [2.374, 0.208, 10.458], [6.736, 4.058, 6.136], [1.046, 5.543, 10.362], [9.41, 3.754, 5.953], [3.51, 0.38, 21.676], [9.069, 8.412, 16.896], [2.097, 5.636, 22.161], [1.84, 5.807, 19.953], [2.781, 6.53, 17.599], [8.718, 2.138, 23.641], [8.72, 9.134, 23.642], [0.218, 7.426, 17.733], [0.982, 0.387, 21.876], [6.233, 3.888, 21.876], [0.66, 9.138, 23.688], [9.309, 3.977, 14.535], [10.014, 0.386, 23.268], [4.615, 0.363, 18.546], [1.452, 9.283, 14.062], [2.098, 9.136, 22.161], [4.528, 3.317, 19.118], [8.719, 5.638, 23.643], [7.979, 10.004, 17.68], [1.197, 0.342, 19.493], [7.833, 7.127, 17.95], [8.95, 2.614, 12.665], [7.368, 5.65, 20.082], [7.213, 2.125, 19.942], [3.265, 4.981, 18.885], [8.425, 0.63, 15.807], [8.761, 7.381, 21.684], [3.468, 9.134, 23.634], [8.762, 0.382, 21.685], [0.659, 2.138, 23.689], [1.738, 10.424, 15.638], [5.291, 7.959, 17.723], [5.155, 9.791, 17.083], [6.234, 0.389, 21.876], [3.508, 3.884, 21.678], [0.98, 3.886, 21.873], [4.761, 7.386, 23.263], [10.227, 10.07, 16.141], [7.35, 9.138, 22.169], [2.096, 2.138, 22.16], [5.015, 5.796, 19.302], [5.907, 2.137, 23.689], [3.863, 5.021, 15.295], [1.81, 8.975, 19.836], [0.753, 4.336, 15.044], [4.761, 0.386, 23.261], [10.014, 3.886, 23.267], [3.439, 1.95, 18.211], [2.193, 1.984, 19.899], [0.983, 7.386, 21.875], [6.234, 7.388, 21.878], [6.4, 3.978, 19.5], [4.761, 3.886, 23.262], [5.908, 5.636, 23.69], [6.992, 4.133, 17.696], [4.037, 6.971, 15.882], [3.472, 9.31, 16.15], [7.348, 2.138, 22.168], [3.466, 2.135, 23.631], [3.468, 5.638, 23.633], [0.661, 5.636, 23.688], [10.013, 7.386, 23.267], [2.416, 3.728, 17.468], [6.421, 7.295, 19.398], [3.51, 7.382, 21.676], [9.861, 0.658, 19.143], [7.133, 9.11, 20.04], [8.758, 3.885, 21.685], [7.349, 5.637, 22.17], [5.908, 9.139, 23.689], [8.015, 0.356, 19.569], [7.846, 8.459, 15.412], [8.189, 7.192, 13.863], [1.573, 7.376, 18.995], [5.741, 4.748, 14.315], [3.502, 1.446, 13.179], [7.456, 5.638, 16.84], [6.037, 6.187, 15.753], [4.154, 2.149, 16.246], [7.747, 5.193, 13.933], [0.627, 5.988, 16.265], [9.151, 5.33, 16.156], [7.884, 0.358, 14.05], [4.862, 0.765, 14.143], [2.585, 3.513, 15.429], [9.133, 2.421, 15.668], [6.455, 7.544, 12.36], [1.889, 0.64, 17.611], [2.137, 1.559, 14.54], [8.448, 0.771, 12.424], [6.355, 0.782, 16.264], [4.399, 7.659, 13.966]]}, "structure_after_r2SCAN": {"cell_angstrom": [10.5, 10.5, 29.0], "elements": "O O O Si O O Si O O Si Si Si O O Si Si O Si O Si O Si Si Si O O Si O Si O O O Si Si O O Si O O Si O O Si O O O O O O O O O O Si O Si Si O O Si O O O O O O O O Si O O O O Hf Hf O O O O O O O O Hf Hf O O Hf O O O Hf O O O O Hf Hf O O O O Hf O Hf O O O Hf O Hf Hf O O O O O Hf Hf Hf O O O Hf Hf O O Hf O Hf O O O Hf O Hf O O O O Hf O Hf O Sc Ga Sc Ga Ga O O O Sc O O O Sc O O O O Ga O O", "tags": "01101111001111000100001000001101110101111011110100001100111001111000101021211221222121121211111111222211122221221211122112212211122222112112221111111111111111111111", "positions_angstrom": [[9.99, 1.163, 5.507], [7.202, 0.94, 11.14], [1.914, 6.913, 15.033], [6.334, 0.602, 7.297], [10.182, 8.456, 9.512], [8.786, 7.008, 11.898], [0.925, 7.668, 13.98], [1.179, 9.818, 11.172], [8.33, 4.993, 8.0], [7.31, 4.896, 9.264], [0.202, 1.749, 9.376], [4.317, 8.75, 9.921], [7.6, 8.816, 10.333], [10.356, 2.954, 10.407], [10.016, 8.405, 7.888], [2.273, 7.023, 7.117], [2.165, 5.665, 6.219], [7.52, 7.39, 11.043], [5.89, 4.426, 8.583], [10.462, 2.546, 6.296], [2.137, 4.033, 8.288], [7.879, 7.685, 6.074], [3.547, 4.408, 12.038], [8.198, 4.75, 6.383], [9.816, 9.944, 7.387], [5.176, 10.099, 6.745], [4.969, 8.501, 6.967], [7.59, 0.715, 6.278], [9.213, 3.519, 11.376], [7.003, 6.318, 9.955], [8.616, 7.689, 7.511], [4.071, 3.153, 12.907], [0.828, 5.526, 11.917], [10.162, 9.648, 10.656], [2.608, 6.528, 8.642], [7.955, 3.986, 10.467], [9.007, 10.452, 6.062], [2.06, 4.698, 12.59], [0.943, 7.007, 12.508], [6.79, 10.218, 10.22], [3.289, 0.788, 11.563], [3.49, 7.952, 6.522], [4.786, 7.194, 12.48], [9.347, 9.719, 12.039], [9.768, 0.521, 9.835], [6.264, 2.908, 14.818], [8.546, 9.016, 5.31], [10.013, 7.259, 14.73], [6.987, 0.029, 8.662], [0.841, 7.789, 7.166], [8.214, 6.169, 5.54], [1.482, 3.083, 5.936], [3.463, 4.537, 10.428], [5.375, 1.707, 15.335], [6.249, 7.796, 6.229], [5.566, 3.624, 7.184], [2.322, 5.146, 9.432], [4.689, 5.524, 12.468], [1.75, 1.35, 9.54], [2.477, 4.132, 6.704], [10.492, 2.224, 7.879], [9.972, 4.689, 12.303], [4.021, 7.656, 11.119], [3.028, 9.585, 9.468], [5.291, 9.811, 10.622], [5.664, 2.043, 7.497], [4.088, 3.887, 6.556], [4.992, 8.235, 8.556], [2.337, 0.164, 10.466], [6.736, 4.058, 6.136], [1.007, 5.485, 10.32], [9.41, 3.754, 5.953], [3.055, 0.245, 21.518], [8.811, 8.247, 16.757], [1.643, 5.502, 22.002], [1.474, 5.659, 19.824], [2.468, 6.319, 17.492], [8.263, 2.003, 23.482], [8.265, 8.999, 23.483], [-0.042, 7.317, 17.626], [0.528, 0.252, 21.717], [5.779, 3.754, 21.718], [0.206, 9.003, 23.529], [9.209, 3.894, 14.51], [9.559, 0.252, 23.109], [4.432, 0.16, 18.334], [1.254, 9.216, 13.959], [1.644, 9.002, 22.003], [4.251, 3.123, 19.121], [8.264, 5.504, 23.484], [7.776, 9.796, 17.571], [0.815, 0.256, 19.326], [7.579, 6.978, 17.851], [8.905, 2.546, 12.655], [6.999, 5.527, 19.94], [6.84, 1.962, 19.799], [2.958, 4.764, 18.871], [8.355, 0.64, 15.891], [8.307, 7.246, 21.525], [3.014, 9.0, 23.476], [8.307, 0.247, 21.526], [0.205, 2.003, 23.53], [1.543, 10.334, 15.538], [5.027, 7.836, 17.48], [4.99, 9.681, 16.812], [5.78, 0.254, 21.717], [3.054, 3.749, 21.519], [0.526, 3.752, 21.714], [4.307, 7.252, 23.104], [10.032, 9.928, 16.084], [6.895, 9.003, 22.01], [1.642, 2.003, 22.002], [4.712, 5.636, 19.03], [5.453, 2.002, 23.531], [3.683, 4.893, 15.174], [1.401, 8.878, 19.701], [0.631, 4.279, 14.984], [4.306, 0.251, 23.103], [9.559, 3.751, 23.108], [3.234, 1.752, 18.156], [1.856, 1.854, 19.763], [0.528, 7.251, 21.716], [5.78, 7.254, 21.719], [6.126, 3.827, 19.346], [4.307, 3.752, 23.103], [5.454, 5.502, 23.531], [6.81, 3.926, 17.575], [3.881, 6.798, 15.839], [3.229, 9.266, 16.018], [6.894, 2.003, 22.009], [3.012, 2.0, 23.473], [3.014, 5.503, 23.474], [0.207, 5.501, 23.529], [9.559, 7.251, 23.108], [2.22, 3.537, 17.413], [6.109, 7.166, 19.207], [3.056, 7.248, 21.518], [9.492, 0.674, 18.986], [6.745, 8.976, 19.878], [8.304, 3.75, 21.526], [6.894, 5.503, 22.011], [5.453, 9.004, 23.53], [7.662, 0.218, 19.447], [7.58, 8.214, 15.286], [8.102, 7.028, 13.777], [1.278, 7.242, 18.909], [5.624, 4.62, 14.231], [3.49, 1.363, 13.196], [7.296, 5.457, 16.773], [5.854, 5.963, 15.714], [4.06, 2.118, 16.241], [7.623, 5.06, 13.822], [0.522, 5.931, 16.204], [8.995, 5.282, 16.069], [7.864, 0.323, 14.125], [4.807, 0.668, 14.232], [2.43, 3.399, 15.401], [9.15, 2.381, 15.711], [6.391, 7.482, 12.305], [1.648, 0.523, 17.506], [2.061, 1.483, 14.476], [8.376, 0.701, 12.473], [6.284, 0.782, 16.33], [4.332, 7.584, 13.956]]}, "run_times": ["melt and quench of 2 cells with the learned potential PET-MAD, 64 runs (164 atoms): 2,582 to 6,351 s each on 4 vCPUs (AMD EPYC, Intel Xeon).", "r²SCAN relaxation, 127 runs (164 atoms): 113 to 1,102 s each on 16 vCPUs (AMD EPYC, Intel Xeon).", "HSE06 single point, 4 runs (164 atoms): 692 to 893 s each on 16 vCPUs (AMD EPYC, Intel Xeon)."]}